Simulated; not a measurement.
{"step": "Al(Me-amd)(CH3)* → Al(Me-amd)* + CH3*", "abbreviations": {"Me-amd": "N,N'-dimethylacetamidinate, C4H9N2"}, "face": "Cu(111)", "about": "Part of a network of reactions for the thermal atomic layer deposition of Cu on itself. The slab was cut from the crystal at rev-vdW-DF2's lattice (a = 3.608 Å), and is 6.2 Å thick, with its lowest 50% of atoms held. In rev-vdW-DF2's tests of this slab with Cl, CO and an adatom, a finer k-mesh than the energies' moved an energy of adsorption by up to 0.02 eV (1.4%), a wider cell (where the site was the same) by 0.03 eV (2.2%), and more held layers by 0.04 eV (3.0%), where the percentages are of those energies' mean size.", "method": "Plane-wave PAW DFT in our DFT code. rev-vdW-DF2 made the structures and vibrations, from starts that learned potentials proposed, and r²SCAN+rVV10, optB88-vdW and RPBE are single points on those structures. optB88-vdW is close kin to rev-vdW-DF2, so their agreement shows little, and RPBE has no dispersion, so it binds large fragments too weakly. A star marks what is adsorbed. Each fragment is alone in its cell on a clean face, where a film that grows is crowded and rough. Energies are electronic, with no zero-point energy unless they say so. The slab is Cu64, with its lowest 32 atoms held, in a cell of 0.90 nm² by 25 Å, with a dipole correction. Its k-mesh is 2×2 shifted for structures and 4×4 shifted for energies, which are extrapolated from a Gaussian smearing of 0.2 eV. Each energy had a search for lower electronic states. rev-vdW-DF2's also tested for a magnet, and the other methods have spin only where it found one. Wavenumbers are with the slab held still, so by the reduced mass the stretch of a bond to one of its atoms is too low, by up to about half where that atom is much the lighter. Reactants and products are each at their lowest found, and apart, from runs that aren't among those timed here. Atoms count as bonded within 1.22 times the sum of their covalent radii plus 0.1 Å, and hollows of different stacking aren't told apart.", "search": "The learned potential PET-MAD began 18 scans and 40 guesses with the bonds half made, and refined the lowest, which it also tried at 24 other places. Another learned potential climbed from 32 copies of the lowest tops. DFT tried 1 of the lowest paths, and a lower one may exist. Moves between sites and conformers are taken to be faster than the step. One calculator jumped between all these structures, which is the likely cause of any warning on its trajectory's energy.", "known_errors": ["Against 15 barriers of small molecules on Ru, Rh, Ir and NiAl, derived from measurements (three are those of functionals that match molecular beams, one of them RPBE), the mean absolute error was 0.41 eV (46% of the mean size) in rev-vdW-DF2, 0.50 (55%) in r²SCAN+rVV10, 0.35 (39%) in optB88-vdW and 0.16 (18%) in RPBE. On average rev-vdW-DF2 put the 7 from the gas 0.56 eV (77%) too low, the 5 splittings on the surface 0.29 eV (31%) too low and the 3 recombinations 0.28 eV (22%) too high. In rev-vdW-DF2, 29 differences between them of over 0.2 eV (0.87 on average) were 58% off, and 86% had the right sign. So rev-vdW-DF2 missed our pass mark (0.2 eV and 25%, with differences under 50% off and 85% right in sign). RPBE met it. Trends between faces are barely tested. No measured case had a halogen, a precursor or a large ligand, or was on Mo or a silicide.", "In all 26 whole reactions that were checked against tabulated enthalpies (of metal halides, carbonyls and RuO₄), all four methods put the way from the gaseous precursor to the film too far uphill, by a mean 1.6 to 1.9 eV a molecule (47% to 57% of the mean size). Their spread doesn't show this error, and how it's shared among the steps is unknown.", "A random 162 steps were searched again on PET-MAD alone, about three times as hard and from another seed. In rev-vdW-DF2 its top was over 0.1 eV lower (about 14% of a typical barrier) in 24, and that much higher in 11. Only 10 of the lower ones were converged saddles that lead to the products, and those were at most 0.5 eV lower.", "As a test of the program alone, VASP made r²SCAN+rVV10 single points on the same structures for 1099 steps of smaller fragments without spin. Its barriers differed from our DFT code's by a mean 0.004 eV (0.6% of their mean size), and by at most 0.03."], "outcome": "The top is a saddle that was converged on DFT's forces, with a negative curvature along its mode. DFT relaxations from its two sides gave the structures before and after it. Those could stop at 0.05 eV/Å, so either may be a shelf and no true minimum.", "top_above_the_reactants_eV": {"rev-vdW-DF2": 0.89, "r²SCAN+rVV10": 0.87, "optB88-vdW": 0.98, "RPBE": 0.72, "range": "0.26 eV, 30% of their mean size (0.11 eV without RPBE)"}, "reaction_energy_eV": {"rev-vdW-DF2": 0.64, "r²SCAN+rVV10": 0.52, "optB88-vdW": 0.78, "RPBE": 0.48, "range": "0.30 eV, 50% of their mean size (0.26 eV without RPBE)", "signs": "agree"}, "rates": {"about": "By transition-state theory, at kT/h over the highest in free energy of the top and the two sides, with no tunnelling, diffusion or count of equivalent paths. Where two fragments meet, a constant is per site, and is to be multiplied by both coverages. The adsorbate's atoms vibrate harmonically on a rigid slab, with imaginary modes and those under 50 cm⁻¹ raised to that, which understates the entropy of what is loosely bound.", "°C": [200, 300, 400], "forward": {"rev-vdW-DF2_zero_point_change_to_the_top_eV": -0.02, "rev-vdW-DF2_prefactor_over_the_top_at_300_°C_per_s": "5.7e+12", "log10_rate_constant_per_s": {"rev-vdW-DF2": [3.5, 5.2, 6.3], "r²SCAN+rVV10": [3.7, 5.3, 6.4], "optB88-vdW": [2.5, 4.3, 5.6], "RPBE": [5.3, 6.7, 7.6], "range": [2.8, 2.4, 2.0], "range_without_RPBE": [1.2, 1.0, 0.8]}}, "backward": {"rev-vdW-DF2_zero_point_change_to_the_top_eV": 0.0, "rev-vdW-DF2_prefactor_over_the_top_at_300_°C_per_s": "8.5e+12", "log10_rate_constant_per_s": {"rev-vdW-DF2": [10.3, 10.8, 11.1], "r²SCAN+rVV10": [9.2, 9.9, 10.3], "optB88-vdW": [10.8, 11.2, 11.5], "RPBE": [10.4, 10.9, 11.2], "range": [1.6, 1.3, 1.2], "range_without_RPBE": [1.6, 1.3, 1.2]}}}, "in_rev-vdW-DF2": {"apart": {"Al(Me-amd)(CH3)*": "Al to 3 Cu", "Al(Me-amd)*": "Al to 3 Cu", "CH3*": "C to 3 Cu"}, "along_the_path": {"before": {"eV_against_the_top_on_the_structures_mesh": -0.83, "parting_Al1–C2_Å": 1.98, "bonded": "Al to 3 Cu"}, "top": {"eV_against_the_top_on_the_structures_mesh": 0.0, "parting_Al1–C2_Å": 2.98, "bonded": "Al to 4 Cu; C to 1 Cu"}, "after": {"eV_against_the_top_on_the_structures_mesh": -0.17, "parting_Al1–C2_Å": 4.02, "bonded": "Al to 3 Cu; C to 3 Cu"}}, "at_the_top": {"bonds_to_the_slab_Å": {"Al1–Cu(s)": [2.38, 2.4, 2.61, 2.96], "C2–Cu(s)": [2.06]}, "own_bonds_Å": {"Al1–N10": 1.93, "C6–N10": 1.44, "Al1–C11": 2.36, "N10–C11": 1.34, "C11–C12": 1.49, "Al1–N16": 1.93, "C11–N16": 1.34, "N16–C17": 1.44}, "bader_charge_e": 0.7, "bader_charges_e": {"Al1": 1.86, "C2": -0.3, "C6": 0.37, "N10": -1.37, "C11": 0.99, "C12": 0.02, "N16": -1.37, "C17": 0.37}, "work_function_eV": {"clean": 5.02, "with_it": 3.06}, "d_band_centre_of_the_bonded_atoms_when_clean_eV": -2.44, "largest_move_of_a_slab_atom_Å": 0.3, "wavenumbers_cm-1": "85i 35 40 46 56 65 88 94 103 111 127 142 166 187 191 253 267 316 362 504 551 581 586 594 616 798 931 1010 1065 1088 1108 1126 1136 1137 1257 1347 1367 1384 1390 1402 1422 1424 1439 1441 1443 1445 1500 1515 2833 2890 2899 2933 2935 2944 2955 2989 2990 3006 3007 3056", "structure_Å": "Al1 0.00 0.00 1.91; C2 -2.33 -1.84 2.13; H3 -2.93 -1.06 2.62; H4 -2.94 -2.77 2.14; H5 -1.44 -2.07 2.74; C6 1.78 -1.73 3.94; H7 1.34 -2.51 4.58; H8 2.61 -1.25 4.48; H9 2.20 -2.22 3.05; N10 0.79 -0.78 3.49; C11 0.10 0.08 4.26; C12 0.18 0.18 5.75; H13 -0.81 -0.02 6.18; H14 0.46 1.20 6.04; H15 0.90 -0.53 6.17; N16 -0.68 0.85 3.49; C17 -1.58 1.86 3.97; H18 -2.06 2.34 3.11; H19 -2.38 1.44 4.61; H20 -1.06 2.65 4.54; Cu(s) 2.01 1.15 0.07; Cu(s) -1.76 -1.06 0.30; Cu(s) 0.81 -1.07 -0.08; Cu(s) -0.51 1.21 -0.08"}}, "run_times": ["a search for a fragment's poses with the learned potential PET-MAD (84 atoms): 585 s on 16 vCPUs (AMD EPYC).", "a search for a step's saddles with the learned potential PET-MAD (84 atoms): 1,790 s on 16 vCPUs (Intel Xeon).", "rev-vdW-DF2 search for a saddle and its ends in our DFT code, with the learned potential PET-MAD choosing the steps (84 atoms): 1,043 s on 16 vCPUs (Intel Xeon).", "rev-vdW-DF2 relaxation of a slab in our DFT code (64 atoms): 33 s on 16 vCPUs (AMD EPYC).", "rev-vdW-DF2 single point on a slab in our DFT code, with a search for lower electronic states, 3 runs (64 to 84 atoms): 22 to 509 s each on 16 vCPUs (AMD EPYC).", "r²SCAN+rVV10 single point on a slab in our DFT code, with a search for lower electronic states, 2 runs (64 to 84 atoms): 210 to 214 s each on 16 vCPUs (AMD EPYC).", "optB88-vdW single point on a slab in our DFT code, with a search for lower electronic states, 2 runs (64 to 84 atoms): 73 to 211 s each on 16 vCPUs (Intel Xeon).", "RPBE single point on a slab in our DFT code, with a search for lower electronic states, 2 runs (64 to 84 atoms): 50 to 144 s each on 16 vCPUs (AMD EPYC).", "searches for saddles and their ends with a learned potential, and not DFT (84 atoms): 32 s on one shared H100.", "rev-vdW-DF2 force constants of an adsorbate by finite differences in our DFT code, 4 runs (84 atoms): 431 to 1,230 s each on 16 vCPUs (AMD EPYC, Intel Xeon)."]}